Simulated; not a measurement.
{"formula": "GaAlS3", "space_group": "Cc", "property": "Raman spectrum", "method": {"name": "harmonic modes at Γ, from force constants, Born charges and Raman tensors by perturbation theory in r²SCAN, with Placzek's formula for a powder's areas at 532 nm and 300 K, off resonance", "program": "The DFT code, with our own scripts for the modes, their symmetries and their areas", "known_error": "In our tests on 40 insulators, half of 110 measured Raman lines were met within 1.4%, and nine in ten within 7%; the line of largest area was the one that is measured strongest in 8 of 10 crystals (whose spectra we took from memory), and no efficiency was set against a measured one."}, "notes": ["Strongest means of largest area. Widths aren't calculated, and a narrow line may stand taller.", "Only a few kinds of bond are examined in naming a mode's motion, so it may also stretch others.", "The remaining notes are on the crystal's structure and ground state.", "The gap in r²SCAN is typically 20 to 30% too narrow, by our tests."], "caution": "Some of these results are doubtful; see the notes after them.", "structure": {"cell": {"a": 11.277, "b": 6.476, "c": 7.04, "beta": 121.31}, "sites": [["Ga", "4a", 0, 0.0996, 0], ["Al", "4a", 0.1583, 0.4325, 0.4885], ["S", "4a", 0.127, 0.09, 0.3844], ["S", "4a", 0.2933, 0.4208, 0.8701], ["S", "4a", 0.4588, 0.0887, 0.3562]], "relaxed_in": "r²SCAN", "starting_structure": "a calculated one, made by putting other elements into a structure from the Materials Project or the Crystallography Open Database and relaxing it with the learned potential PET-OMat"}, "values": {"lines_allowed_by_symmetry": 27, "strongest_line_cm-1": 228, "strongest_line_percent_of_area": 51, "strongest_line_efficiency_1e-9_per_cm_per_sr": 780, "total_efficiency_1e-9_per_cm_per_sr": 1500, "lines": [{"frequency_cm-1": 83, "symmetry": "A′", "area_percent_of_strongest": 6, "kinetic_energy_and_motion": "S 66%, Ga 25%"}, {"frequency_cm-1": 93, "symmetry": "A″", "area_percent_of_strongest": 2, "kinetic_energy_and_motion": "Ga 50%, S 41%"}, {"frequency_cm-1": 95, "symmetry": "A′", "area_percent_of_strongest": 2, "kinetic_energy_and_motion": "S 62%, Ga 27%"}, {"frequency_cm-1": 113, "symmetry": "A″", "area_percent_of_strongest": 2, "kinetic_energy_and_motion": "Ga 48%, S 38%"}, {"frequency_cm-1": 119, "symmetry": "A″", "area_percent_of_strongest": 9, "kinetic_energy_and_motion": "S 80%"}, {"frequency_cm-1": 130, "symmetry": "A′", "area_percent_of_strongest": 6, "kinetic_energy_and_motion": "Ga 41%, S 36%, Al 23%"}, {"frequency_cm-1": 157, "symmetry": "A′", "area_percent_of_strongest": 10, "kinetic_energy_and_motion": "S 59%, Ga 26%"}, {"frequency_cm-1": 164, "symmetry": "A″", "area_percent_of_strongest": 6, "kinetic_energy_and_motion": "S 70%, Ga 20%"}, {"frequency_cm-1": 175, "symmetry": "A′", "area_percent_of_strongest": 7, "kinetic_energy_and_motion": "S 58%, Al 24%, Ga 18%"}, {"frequency_cm-1": 185, "symmetry": "A″", "area_percent_of_strongest": 1, "kinetic_energy_and_motion": "S 54%, Al 25%, Ga 21%"}, {"frequency_cm-1": 196, "symmetry": "A″", "area_percent_of_strongest": 2, "kinetic_energy_and_motion": "S 63%, Ga 20%, Al 16%"}, {"frequency_cm-1": 228, "symmetry": "A′", "area_percent_of_strongest": 100, "kinetic_energy_and_motion": "S 86%"}, {"frequency_cm-1": 290, "symmetry": "A″", "area_percent_of_strongest": 1, "kinetic_energy_and_motion": "S 53%, Ga 35%; stretches Ga–S"}, {"frequency_cm-1": 300, "symmetry": "A′", "area_percent_of_strongest": 3, "kinetic_energy_and_motion": "S 57%, Ga 34%; stretches Ga–S"}, {"frequency_cm-1": 319, "symmetry": "A″", "area_percent_of_strongest": 2, "kinetic_energy_and_motion": "S 73%, Ga 19%; stretches Ga–S"}, {"frequency_cm-1": 322, "symmetry": "A′", "area_percent_of_strongest": 9, "kinetic_energy_and_motion": "S 81%, Ga 16%; stretches Ga–S"}, {"frequency_cm-1": 344, "symmetry": "A″", "area_percent_of_strongest": "<1", "kinetic_energy_and_motion": "S 94%; stretches Ga–S"}, {"frequency_cm-1": 356, "symmetry": "A″", "area_percent_of_strongest": "<1", "kinetic_energy_and_motion": "S 89%"}, {"frequency_cm-1": 359, "symmetry": "A′", "area_percent_of_strongest": 2, "kinetic_energy_and_motion": "S 91%; stretches Ga–S"}, {"frequency_cm-1": 385, "symmetry": "A′", "area_percent_of_strongest": 1, "kinetic_energy_and_motion": "S 50%, Al 50%; stretches Al–S"}, {"frequency_cm-1": 393, "symmetry": "A″", "area_percent_of_strongest": 1, "kinetic_energy_and_motion": "Al 52%, S 46%; stretches Al–S"}, {"frequency_cm-1": 400, "symmetry": "A′", "area_percent_of_strongest": 9, "kinetic_energy_and_motion": "S 68%, Ga 17%; stretches Ga–S"}, {"frequency_cm-1": 401, "symmetry": "A″", "area_percent_of_strongest": 5, "kinetic_energy_and_motion": "S 74%, Ga 22%; stretches Ga–S"}, {"frequency_cm-1": 408, "symmetry": "A″", "area_percent_of_strongest": 2, "kinetic_energy_and_motion": "Al 67%, S 32%; stretches Al–S"}, {"frequency_cm-1": 412, "symmetry": "A′", "area_percent_of_strongest": 3, "kinetic_energy_and_motion": "S 50%, Al 43%; stretches Al–S"}, {"frequency_cm-1": 491, "symmetry": "A″", "area_percent_of_strongest": "<1", "kinetic_energy_and_motion": "Al 57%, S 43%; stretches Al–S"}, {"frequency_cm-1": 502, "symmetry": "A′", "area_percent_of_strongest": 2, "kinetic_energy_and_motion": "Al 64%, S 36%; stretches Al–S"}], "optical_modes_by_where_symmetry_allows_them": {"Raman and infrared": "13A′ + 14A″"}, "mean_electronic_permittivity": 4.95}, "ground_state": {"method": "r²SCAN", "program": "dft", "energy_above_hull_meV_per_atom": 10, "magnetic_order": "none"}, "notes_on_the_results": {"notes": ["In the vibration at 228 cm⁻¹, with the largest move of an atom taken as 0.1 Å, the first-order changes of length include +0.03 to +0.04 Å for Al–S (2.18 to 2.30 Å long, and changing most at 2.29) and +0.01 to +0.08 Å for Ga–S (2.20 to 2.33 Å long, and changing most at 2.33).", "For the three strongest lines, the sites with at least 15% of the kinetic energy are: S1 (30%), S2 (29%) and S3 (27%) in the A′ line at 228 cm⁻¹; S2 (43%) and Ga (26%) in the A′ line at 157 cm⁻¹; S3 (59%) and S2 (17%) in the A″ line at 119 cm⁻¹. An element's sites are numbered in the structure's order.", "With a least direct gap of only 2.77 eV in r²SCAN, the Raman strengths are rough, and in our test a gap of 1.2 eV gave ZnO the wrong strongest line. They grow fast as a gap narrows, so any error in the gap shows in them, and a laser of 2.33 eV that is near the real gap, or above it, gives other strengths, by resonance.", "Polar modes are given at their transverse frequencies, with only the Raman area that is scattered within about 15 cm⁻¹ of those. Their longitudinal and oblique waves scatter at other frequencies, up to 535 cm⁻¹, and are left out of the lines, the total and the shares.", "A separate calculation of its harmonic spectrum, by frozen waves, found no imaginary mode at its own wavevectors.", "The remaining notes are on the crystal's structure and ground state.", "The crystal lies 10 meV per atom above another structure of this formula, one built by analogy with a form of GaCrSe₃, in space group Pnma."]}, "run_times": {"this_property": ["r²SCAN DFPT Γ-point phonons, permittivity and Born charges with their ground state (10 atoms, 72 k-points, further k-points of its own for the field's response): 34 s on 16 vCPUs (AMD EPYC).", "r²SCAN DFPT Raman tensors and χ⁽²⁾ with their ground state (10 atoms, 4×4×4 k-mesh, further k-points of its own for the field's response): 2.8 min on 16 vCPUs (Intel Xeon).", "Together these used 54 vCPU-minutes."]}}